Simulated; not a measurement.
{"formula": "Y4PTe3", "space_group": "Cmmm", "property": "surface energy and work function", "of": {"face": "(0 1 0)", "terminations": ["Y, with 2 Te at 0.28 Å beneath it as cut", "Y2PTe, with Y at 2.75 Å beneath it as cut"]}, "method": {"name": "r²SCAN+rVV10 on a slab", "program": "dft", "known_error": "In our r²SCAN tests, work functions were 0.2 eV too low on average and up to 0.7 (37 faces of 16 crystals), and five elements' mean surface energies within 21% of measurement; compounds' are untested."}, "notes": ["The surface stress is rough: in our test on one face of a metal, it went from 0.8 to 1.9 N/m with the mesh and the thickness.", "The cut breaks 8.3 Y–Te (3.04 to 3.30 Å) and 2.8 Y–P (2.75 Å) bonds per nm², for the two new faces together.", "The slab's two sides differ, so its energy and stress are their means, and any pair of numbers is in the order of the terminations.", "The slab is bare and stoichiometric. A learned potential (PET-OMat) chose its cut and starting positions, from which r²SCAN+rVV10 relaxed it, with its middle held. A reconstruction may have been missed, and no other thickness was tried.", "The values leave out spin–orbit coupling."], "values": {"mean_surface_energy_J_per_m2": 0.69, "work_function_eV": [2.97, 2.89], "mean_tensile_surface_stress_averaged_over_directions_N_per_m": 1.5, "outer_atoms_move_out_from_slab_middle_A": [{"Y": -0.58}, {"P": 0.03, "Y": -0.12, "Te": 0.09}]}, "structure": {"cell": {"a": 8.661, "b": 12.095, "c": 4.197}, "sites": [["Y", "4g", 0.2846, 0, 0], ["Y", "4j", 0, 0.2729, 0.5], ["P", "2c", 0.5, 0, 0.5], ["Te", "2d", 0, 0, 0.5], ["Te", "4e", 0.25, 0.25, 0]], "relaxed_in": "r²SCAN+rVV10", "starting_structure": "a calculated one from the Alexandria database", "slab": {"atoms": 24, "thickness_A": 18.1, "surface_cell": {"a": 4.2, "b": 8.66, "gamma": 90.0}}}, "ground_state": {"method": "r²SCAN+rVV10", "program": "dft", "energy_above_hull_meV_per_atom": 17, "magnetic_order": "none"}, "run_times": {"this_property": ["The learned potential PET-OMat, first guess at the structure, which DFT may not use (8 atoms): 9 s on 4 vCPUs (AMD EPYC).", "The learned potential PET-OMat, screening and relaxations of candidate slabs, 3 runs (at most 112 atoms): from 44 s (1 face) to 2.6 min (13 faces) on 16 vCPUs (AMD EPYC), summing to 4.1 min.", "r²SCAN+rVV10 relaxation in a fixed cell, 3 runs (cell with vacuum): from 54 s (32 atoms, 25 k-points, 5 steps) to 99 s (32 atoms, 25 k-points, 4 steps) on 16 vCPUs (Intel Xeon), summing to 3.8 min.", "r²SCAN+rVV10 single point, 6 runs: from 12 s (8 atoms, 1,078 k-points) to 2.2 min (32 atoms, 56 k-points, cell with vacuum) on 16 vCPUs, summing to 6.8 min.", "Together these used 3.9 vCPU-hours.", "These runs were for 3 cuts of its faces together."]}}